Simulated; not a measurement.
{"material": "amorphous SiO₂/largely crystalline HfO₂ with an oxide layer of 75% Nb and 25% Zr", "family": "dipole layers between amorphous silica and largely crystalline hafnia", "design": {"dopant": "Nb", "codopant": "Zr", "share": 25}, "added_cations_1e14_per_cm2": {"Nb": 5.44, "Zr": 1.81}, "method": "Learned potentials made this structure. NEP89 quenched the two films, and PET-MAD relaxed them, and then, with every mass set to 25 u, melted the middle of the stack at 5000 K, held it at 3200 K for 4.5 ps, cooled it to 1400 K in 9 ps and then to 100 K, and relaxed it. r²SCAN at 500 eV (PAW, Γ point, dipole correction) then relaxed it for up to 12 steps, towards 0.12 eV/Å. Atoms tagged 0 stayed where the potentials put them, and those tagged 2 moved as one body. The undoped stacks' and crystalline oxides' values were calculated beforehand in the DFT code, with the same PAW files. A threshold shift is the vacuum step of a blank, which is the same stack with a layer of HfO₂, less this stack's.", "check_against_measurements": "This method missed its check: for six elements, differences between mean shifts were 0.32 V off, where 0.25 was allowed and predicting no change gives 0.44. That supports a large change's direction, and not its size. The other quantities are unchecked. No measured shift was compared for Nb. No measured shift was compared for Zr.", "limits": "There is no silicon channel, gate metal or fixed charge, and the layer was put at the interface by hand. The potentials have no explicit long-range electrostatics. PET-MAD's energies favour large dipoles more than r²SCAN's do, so it probably exaggerates differences between layers. The slab's free faces can set its gap. The melt's height is fixed by an assumed volume for each oxide, which the added thickness mostly repeats.", "note": "This is one small glass. Its step scatters from glass to glass by 0.6 to 1.2 V, depending on the layer, so only the mean of many is a prediction. A state's shares are as the DFT code divides it among the atoms, and another division would give other shares.", "zero_of_the_shifts": "The blank only adds HfO₂ to HfO₂, which should shift nothing, yet its vacuum step lies 0.26 ± 0.05 V from that of the stack with no layer, for an unknown cause. So the zero of these shifts is unsure by about that much, and those from the blank were mostly more negative than the measured ones. This layer's mean shift is negative from the blank and positive from the stack with no layer, so the calculation doesn't show which way it moves a threshold.", "threshold_shift_of_all_cells_V": {"mean": -0.156, "standard_error": 0.06, "cells": 126, "mean_from_the_stack_with_no_layer": 0.112}, "r2SCAN": {"vacuum_step_hafnia_less_silica_eV": -1.908, "slab_gap_eV": 3.431, "highest_filled_state_shares": {"O": 0.95, "Si": 0.04, "Hf": 0.0, "Zr": 0.0, "Nb": 0.01}, "lowest_empty_state_shares": {"O": 0.34, "Si": 0.01, "Hf": 0.05, "Zr": 0.0, "Nb": 0.61}, "threshold_shift_V": 0.282, "largest_force_left_eV_per_angstrom": 0.104, "dopants": {"Nb": {"effective_coordination_number": 4.6, "oxygen_bond_angstrom": 1.919, "share_of_its_oxygens_on_Si": 0.28, "share_of_its_oxygens_on_Hf": 0.56}, "Zr": {"effective_coordination_number": 4.35, "oxygen_bond_angstrom": 2.0, "share_of_its_oxygens_on_Si": 0.62, "share_of_its_oxygens_on_Hf": 0.12}}, "Si_O_Si_bridges": 42, "oxygens_on_one_Si": 12, "O_O_bonds": 0}, "structure_from_the_learned_potentials": {"cell_angstrom": [10.5, 10.5, 30.0], "elements": "O Si O O O O O O O O O O O Si Si Si O O Si Si O O O O Si Si O Si Si O Si O Si O O O O Si O Si Si O O O Si O O O O O Si O O O O O O O Si O Si O Si O O Si Si Si Si O O O O Hf O O O Hf O O O Hf O O Hf O O Hf Hf O O Hf O O O O Hf O O O O Hf Hf O Hf O Hf Hf O Hf O O O Hf O O Hf O O Hf O O O Hf Hf O Hf O O O O Hf Hf O O Hf O O O O O Hf O O O O O O O O O Zr Nb O O O Nb Zr Nb O O O O Nb Nb O Nb O O O O", "tags": "100110001110111100110010000011100110110001111101011010011110000111001100121121222111221122211111122121222221211212221121221121112212211221112221111111111111111111111111111", "positions_angstrom": [[4.03, 4.832, 20.727], [8.002, 7.991, 6.245], [7.133, 3.147, 7.616], [7.686, 6.877, 9.767], [1.163, 5.27, 10.621], [8.863, 3.274, 5.708], [6.727, 7.056, 5.858], [1.797, 2.548, 8.695], [9.601, 5.008, 12.253], [3.579, 4.344, 10.787], [0.336, 9.892, 20.664], [3.029, 1.208, 6.781], [1.06, 9.295, 11.722], [3.996, 8.126, 11.943], [0.683, 3.042, 14.153], [4.517, 5.45, 14.785], [7.755, 9.486, 5.583], [6.931, 1.698, 5.359], [4.916, 4.561, 11.69], [6.312, 9.637, 12.899], [6.109, 5.636, 7.991], [7.339, 0.576, 7.719], [10.423, 2.936, 10.58], [2.779, 5.827, 8.596], [5.842, 5.8, 6.404], [6.678, 1.872, 8.486], [9.803, 2.257, 8.164], [6.895, 0.259, 6.161], [3.669, 8.72, 9.421], [5.753, 7.567, 19.036], [0.296, 4.216, 11.523], [10.271, 7.116, 8.376], [10.006, 3.238, 6.845], [1.987, 8.664, 9.302], [4.467, 1.825, 16.718], [5.298, 10.439, 6.163], [4.566, 5.239, 13.155], [6.6, 1.889, 11.632], [10.113, 4.796, 7.291], [2.876, 5.554, 6.997], [8.895, 7.682, 9.034], [7.022, 1.927, 10.06], [7.982, 9.805, 13.07], [3.838, 9.352, 10.898], [0.716, 9.368, 10.141], [5.355, 4.183, 15.435], [8.03, 8.326, 7.83], [5.838, 5.501, 10.732], [1.516, 6.285, 6.412], [5.608, 8.259, 12.291], [1.414, 8.516, 13.094], [4.183, 9.732, 8.328], [5.62, 3.129, 11.95], [0.881, 2.665, 6.196], [4.234, 6.1, 6.273], [9.693, 8.748, 9.998], [5.312, 6.736, 15.297], [3.286, 6.866, 11.112], [2.689, 5.588, 10.23], [3.01, 3.944, 6.803], [10.464, 6.344, 6.952], [6.355, 4.455, 5.589], [4.367, 0.51, 7.366], [0.578, 1.488, 17.156], [0.567, 0.441, 9.719], [6.12, 6.443, 9.431], [2.219, 2.569, 7.115], [7.271, 3.165, 6.003], [0.395, 2.007, 9.348], [4.93, 7.581, 9.283], [9.401, 7.14, 5.946], [5.075, 1.674, 8.269], [9.379, 4.324, 19.383], [9.146, 10.067, 24.213], [1.685, 4.196, 19.971], [3.55, 3.777, 17.759], [5.645, 8.604, 22.82], [9.011, 5.984, 20.534], [2.146, 0.826, 22.633], [2.146, 3.352, 22.821], [7.396, 0.86, 24.589], [7.417, 8.699, 19.22], [8.224, 6.979, 14.651], [2.526, 0.4, 16.086], [7.395, 7.485, 23.11], [3.894, 6.111, 24.581], [3.796, 1.759, 21.084], [3.542, 3.233, 19.724], [2.146, 10.069, 24.214], [3.897, 8.919, 24.641], [9.144, 0.821, 22.63], [5.745, 0.753, 20.466], [10.414, 1.582, 14.074], [7.297, 4.811, 20.78], [5.93, 9.524, 14.458], [7.379, 7.282, 20.977], [7.475, 3.353, 19.375], [3.896, 0.861, 24.584], [2.146, 8.602, 22.822], [7.491, 2.036, 20.967], [5.646, 6.078, 22.628], [0.194, 8.417, 19.112], [3.896, 2.236, 23.114], [9.146, 3.347, 22.825], [5.646, 4.82, 24.21], [7.393, 3.671, 24.64], [3.894, 7.487, 23.111], [0.322, 2.884, 18.956], [7.395, 8.919, 24.636], [2.242, 6.126, 20.361], [5.469, 2.484, 19.364], [0.397, 3.668, 24.64], [6.05, 4.748, 18.528], [5.647, 10.07, 24.213], [9.147, 8.598, 22.822], [0.393, 6.109, 24.59], [9.163, 0.581, 20.544], [3.902, 7.285, 20.964], [9.149, 6.07, 22.629], [2.261, 0.244, 20.523], [2.14, 6.075, 22.631], [3.896, 3.67, 24.639], [9.152, 9.867, 18.773], [7.946, 0.594, 17.256], [0.395, 7.482, 23.115], [0.943, 6.483, 18.639], [5.648, 6.023, 20.428], [2.166, 8.92, 19.444], [0.396, 8.918, 24.641], [7.395, 6.112, 24.581], [7.182, 2.64, 17.385], [2.145, 4.819, 24.213], [7.394, 2.234, 23.115], [0.372, 7.054, 20.956], [4.204, 8.976, 17.156], [0.396, 2.233, 23.114], [5.646, 3.353, 22.819], [7.426, 9.946, 20.851], [7.379, 8.968, 17.091], [0.287, 1.971, 20.855], [5.648, 0.827, 22.632], [9.146, 4.818, 24.213], [0.394, 0.858, 24.585], [6.556, 0.166, 18.659], [1.127, 3.931, 17.338], [10.176, 4.098, 14.8], [0.736, 8.889, 17.218], [2.236, 1.677, 19.004], [8.988, 1.829, 18.841], [3.071, 5.518, 15.539], [0.517, 6.354, 15.932], [9.822, 5.961, 14.07], [5.442, 3.38, 17.107], [0.656, 7.12, 13.199], [5.899, 0.462, 12.045], [4.212, 9.982, 20.088], [8.592, 0.888, 14.003], [6.75, 8.028, 15.448], [2.486, 2.158, 16.727], [3.042, 8.336, 13.224], [3.282, 6.545, 18.455], [2.057, 2.829, 15.04], [1.214, 3.541, 12.711], [1.765, 5.693, 17.003], [3.959, 8.359, 18.734], [7.929, 1.99, 12.587], [0.728, 10.233, 16.024], [0.949, 9.432, 14.348], [8.928, 7.307, 19.022], [7.405, 1.32, 15.288], [9.299, 10.405, 15.796]]}, "structure_after_r2SCAN": {"cell_angstrom": [10.5, 10.5, 30.0], "elements": "O Si O O O O O O O O O O O Si Si Si O O Si Si O O O O Si Si O Si Si O Si O Si O O O O Si O Si Si O O O Si O O O O O Si O O O O O O O Si O Si O Si O O Si Si Si Si O O O O Hf O O O Hf O O O Hf O O Hf O O Hf Hf O O Hf O O O O Hf O O O O Hf Hf O Hf O Hf Hf O Hf O O O Hf O O Hf O O Hf O O O Hf Hf O Hf O O O O Hf Hf O O Hf O O O O O Hf O O O O O O O O O Zr Nb O O O Nb Zr Nb O O O O Nb Nb O Nb O O O O", "tags": "100110001110111100110010000011100110110001111101011010011110000111001100121121222111221122211111122121222221211212221121221121112212211221112221111111111111111111111111111", "positions_angstrom": [[4.054, 4.5, 20.563], [8.002, 7.991, 6.245], [7.133, 3.147, 7.616], [7.686, 6.88, 9.773], [1.165, 5.176, 10.562], [8.863, 3.274, 5.708], [6.727, 7.056, 5.858], [1.797, 2.548, 8.695], [9.576, 4.877, 12.171], [3.598, 4.254, 10.71], [0.344, 9.565, 20.509], [3.029, 1.208, 6.781], [1.082, 9.161, 11.663], [3.992, 8.029, 11.9], [0.683, 2.885, 14.047], [4.544, 5.28, 14.697], [7.755, 9.486, 5.583], [6.931, 1.698, 5.359], [4.929, 4.476, 11.616], [6.288, 9.55, 12.803], [6.109, 5.636, 7.991], [7.339, 0.576, 7.719], [10.426, 2.822, 10.585], [2.779, 5.827, 8.596], [5.842, 5.8, 6.404], [6.678, 1.872, 8.486], [9.803, 2.257, 8.164], [6.895, 0.259, 6.161], [3.669, 8.692, 9.392], [5.761, 7.264, 18.873], [0.307, 4.128, 11.466], [10.271, 7.116, 8.376], [10.006, 3.238, 6.845], [1.997, 8.615, 9.246], [4.506, 1.586, 16.502], [5.298, 10.439, 6.163], [4.563, 5.137, 13.074], [6.613, 1.82, 11.598], [10.113, 4.796, 7.291], [2.876, 5.554, 6.997], [8.895, 7.682, 9.034], [7.055, 1.908, 10.043], [7.959, 9.654, 12.964], [3.808, 9.28, 10.89], [0.735, 9.317, 10.091], [5.397, 4.01, 15.318], [8.03, 8.326, 7.83], [5.849, 5.446, 10.694], [1.516, 6.285, 6.412], [5.614, 8.154, 12.2], [1.427, 8.326, 13.001], [4.183, 9.732, 8.328], [5.635, 3.056, 11.917], [0.881, 2.665, 6.196], [4.234, 6.1, 6.273], [9.686, 8.757, 9.981], [5.326, 6.573, 15.209], [3.286, 6.769, 11.09], [2.694, 5.508, 10.201], [3.01, 3.944, 6.803], [10.464, 6.344, 6.952], [6.355, 4.455, 5.589], [4.367, 0.51, 7.366], [0.605, 1.249, 16.999], [0.614, 0.392, 9.679], [6.126, 6.432, 9.425], [2.219, 2.569, 7.115], [7.271, 3.165, 6.003], [0.408, 1.955, 9.321], [4.928, 7.56, 9.278], [9.401, 7.14, 5.946], [5.075, 1.674, 8.269], [9.394, 4.008, 19.231], [9.165, 9.684, 24.047], [1.707, 3.867, 19.83], [3.586, 3.478, 17.619], [5.665, 8.221, 22.654], [9.03, 5.664, 20.367], [2.165, 0.444, 22.467], [2.166, 2.969, 22.656], [7.416, 0.478, 24.423], [7.436, 8.379, 19.023], [8.238, 6.816, 14.494], [2.544, 0.175, 15.874], [7.414, 7.102, 22.944], [3.913, 5.729, 24.415], [3.812, 1.414, 20.92], [3.573, 2.902, 19.573], [2.165, 9.686, 24.049], [3.916, 8.536, 24.475], [9.163, 0.438, 22.464], [5.756, 0.418, 20.294], [10.46, 1.413, 13.911], [7.319, 4.479, 20.636], [5.874, 9.42, 14.349], [7.399, 6.94, 20.804], [7.493, 3.038, 19.241], [3.915, 0.478, 24.419], [2.165, 8.219, 22.656], [7.507, 1.692, 20.803], [5.666, 5.695, 22.462], [0.214, 8.109, 18.959], [3.915, 1.854, 22.948], [9.165, 2.964, 22.659], [5.665, 4.438, 24.044], [7.412, 3.288, 24.474], [3.914, 7.105, 22.946], [0.34, 2.586, 18.803], [7.414, 8.536, 24.47], [2.255, 5.79, 20.213], [5.487, 2.159, 19.198], [0.416, 3.285, 24.474], [6.05, 4.458, 18.408], [5.666, 9.687, 24.047], [9.167, 8.215, 22.656], [0.412, 5.726, 24.424], [9.169, 0.247, 20.372], [3.927, 6.94, 20.798], [9.168, 5.688, 22.463], [2.268, -0.084, 20.359], [2.159, 5.693, 22.465], [3.916, 3.288, 24.473], [9.168, 9.557, 18.614], [7.947, 0.344, 17.104], [0.414, 7.099, 22.949], [0.954, 6.182, 18.511], [5.672, 5.69, 20.249], [2.184, 8.56, 19.359], [0.416, 8.535, 24.475], [7.414, 5.729, 24.415], [7.216, 2.385, 17.242], [2.165, 4.437, 24.047], [7.414, 1.851, 22.949], [0.377, 6.71, 20.811], [4.146, 8.71, 17.014], [0.415, 1.85, 22.948], [5.665, 2.97, 22.653], [7.429, 9.604, 20.67], [7.396, 8.71, 16.918], [0.312, 1.628, 20.687], [5.668, 0.444, 22.467], [9.165, 4.436, 24.047], [0.413, 0.476, 24.419], [6.574, -0.128, 18.499], [1.165, 3.661, 17.216], [10.142, 3.897, 14.718], [0.816, 8.651, 17.113], [2.268, 1.358, 18.832], [9.003, 1.521, 18.68], [3.094, 5.292, 15.428], [0.54, 6.161, 15.821], [9.845, 5.79, 13.979], [5.48, 3.116, 16.944], [0.721, 6.902, 13.08], [5.9, 0.388, 11.962], [4.225, 9.66, 19.913], [8.635, 0.715, 13.884], [6.752, 7.876, 15.243], [2.514, 1.92, 16.572], [3.054, 8.214, 13.196], [3.286, 6.222, 18.284], [2.063, 2.646, 14.925], [1.245, 3.5, 12.662], [1.778, 5.436, 16.866], [3.962, 8.04, 18.576], [7.946, 1.873, 12.542], [0.754, 9.999, 15.919], [0.876, 9.209, 14.241], [8.95, 6.995, 18.859], [7.418, 1.097, 15.155], [9.33, 10.212, 15.667]]}, "run_times": ["melt and quench of 2 cells with the learned potential PET-MAD, 64 runs (171 atoms): 4,089 to 6,558 s each on 4 vCPUs (AMD EPYC).", "r²SCAN relaxation, 128 runs (171 atoms): 105 to 1,025 s each on 16 vCPUs (AMD EPYC, Intel Xeon).", "HSE06 single point, 4 runs (171 atoms): 503 to 756 s each on 16 vCPUs (AMD EPYC)."]}